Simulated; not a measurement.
{"formula": "NaLiB2N2H10", "space_group": "P-1", "property": "relaxed structure and formation energy", "method": {"name": "r²SCAN+rVV10", "program": "dft", "known_error": "On layered crystals in our tests, it missed measured formation enthalpies by 0.08 eV per atom and volumes by 1.9% on average. Its competing phases and elements may have used one too. Put on one zero, their energies agreed within 0.13 meV per atom in nine of ten, but about one magnetic run in fifty ended in another state."}, "notes": ["The hull is built from a list of measured and predicted phases of these elements, in the same method. Most of those were relaxed by a learned potential and then loosely by DFT, which in a few left the potential's cell as it was.", "The formation energy leaves out zero-point energy, which matters with so much hydrogen, and in our tests those of compounds rich in N–H bonds lay 0.06 to 0.19 eV per atom below their measured enthalpies.", "A label such as B1 counts that element's sites, in the structure's order.", "The gap in r²SCAN+rVV10 is typically 20 to 30% too narrow, by our tests."], "caution": "Some of these results are doubtful; see the notes after them.", "structure": {"cell": {"a": 4.867, "b": 6.816, "c": 8.739, "alpha": 102.79, "beta": 102.88, "gamma": 102.53}, "sites": [["Na", "2i", 0.1581, 0.2684, 0.4799], ["Li", "2i", 0.4766, 0.0569, 0.8651], ["B", "2i", -0.0078, 0.8708, 0.2567], ["B", "2i", 0.3962, 0.6748, 0.7019], ["N", "2i", 0.1539, 0.7517, 0.1522], ["N", "2i", 0.5412, 0.7744, 0.8893], ["H", "2i", 0.0342, 0.9703, 0.7851], ["H", "2i", 0.1388, 0.5748, 0.6758], ["H", "2i", 0.14, 0.927, 0.4003], ["H", "2i", 0.2113, 0.6392, 0.2013], ["H", "2i", 0.0228, 0.6725, 0.0373], ["H", "2i", 0.2566, 0.2317, 0.7511], ["H", "2i", 0.2371, 0.1824, 0.0899], ["H", "2i", 0.4017, 0.812, 0.6303], ["H", "2i", 0.5002, 0.3387, 0.0534], ["H", "2i", 0.5257, 0.554, 0.642]], "relaxed_in": "r²SCAN+rVV10", "before_relaxation": {"source": "a measured one from the Crystallography Open Database", "space_group": "P-1", "cell": {"a": 5.02, "b": 7.12, "c": 8.92, "alpha": 103, "beta": 102.2, "gamma": 103.58}, "sites": [["Na", "2i", 0.177, 0.2686, 0.4764], ["Li", "2i", 0.409, 0.05, 0.863], ["B", "2i", 0.016, 0.853, 0.248], ["B", "2i", 0.35, 0.701, 0.7], ["N", "2i", 0.207, 0.753, 0.155], ["N", "2i", 0.499, 0.772, 0.878], ["H", "2i", 0.0125, 0.9971, 0.7902], ["H", "2i", 0.1086, 0.5928, 0.6779], ["H", "2i", 0.1424, 0.9124, 0.3902], ["H", "2i", 0.1536, 0.6066, 0.1478], ["H", "2i", 0.1575, 0.7636, 0.0432], ["H", "2i", 0.2069, 0.2717, 0.765], ["H", "2i", 0.3591, 0.093, 0.0984], ["H", "2i", 0.3676, 0.8429, 0.6439], ["H", "2i", 0.3879, 0.3194, 0.093], ["H", "2i", 0.4663, 0.5948, 0.627]]}}, "values": {"formation_energy_eV_per_atom": -0.441, "energy_above_hull_meV_per_atom": 35, "cohesive_energy_eV_per_atom": 3.46, "band_gap_eV": 4.47, "gap_is_direct": false, "least_direct_gap_eV": 4.76, "density_g_per_cm3": 1.13, "volume_Å3_per_atom": 8.27, "magnetic_order": "none", "dimensions_of_bonding": 3, "is_polar": false, "nearest_neighbours_Å": {"N–H": 1.02, "B–H": 1.23, "Li–H": 2.02, "Na–H": 2.25}, "neighbours": {"Na": "10 H at 2.25 to 2.65 Å", "Li": "4 H at 2.02 to 2.24 Å and 3 N (1 at 2.04, 1 at 2.07 and 1 at 2.23 Å)", "B1 and B2": "3 H at 1.23 to 1.24 Å and 1 N at 1.54 to 1.56 Å", "N1": "2 H at 1.02 Å (105° apart), 1 B at 1.54 Å and 1 Li at 2.04 Å", "N2": "2 H at 1.02 Å (105° apart), 1 B at 1.56 Å and 2 Li at 2.07 and 2.23 Å", "H1 and H6": "1 B at 1.24 Å, 1 Li at 2.02 to 2.04 Å and 1 Na at 2.36 to 2.39 Å", "H2, H3 and H10": "1 B at 1.23 to 1.24 Å and 2 Na at 2.25 to 2.42 Å", "H4": "1 N at 1.02 Å", "H5 and H7": "1 N at 1.02 Å, facing 1 N at 2.70 to 2.72 Å (N–H···N 124 to 125°)", "H8": "1 B at 1.23 Å, 1 Li at 2.24 Å and 2 Na at 2.57 and 2.65 Å", "H9": "1 N at 1.02 Å, facing 1 N at 2.78 Å (N–H···N 111°, beyond van der Waals contact)"}, "shortest_distances_of_other_pairs_Å": {"Li–B": 2.49, "Li–Li": 2.62, "Na–B": 2.79, "Na–Li": 3.67, "Na–Na": 3.78}, "lowest_mixture_of_other_formulas": [{"formula": "NaBH4", "space_group": "P4_2/nmc", "share_of_atoms": 0.375, "formation_energy_eV_per_atom": -0.389, "structure_is_from": "the Materials Project"}, {"formula": "NH3", "space_group": "P2_13", "share_of_atoms": 0.25, "formation_energy_eV_per_atom": -0.365, "structure_is_from": "the Materials Project"}, {"formula": "Li(NH3)BH4", "space_group": "Pnma", "share_of_atoms": 0.208, "formation_energy_eV_per_atom": -0.394, "structure_is_from": "the Materials Project"}, {"formula": "BN", "space_group": "P6_3/mmc", "share_of_atoms": 0.083, "formation_energy_eV_per_atom": -1.409, "structure_is_from": "the Materials Project"}, {"formula": "LiH", "space_group": "Fm-3m", "share_of_atoms": 0.083, "formation_energy_eV_per_atom": -0.48, "structure_is_from": "the Materials Project"}], "energy_above_that_mixture_meV_per_atom": 35}, "measured": ["The calculation began from the structure of COD 7015325 (doi:10.1039/c0dt01491e).", "Measured: volume 9.06 Å³/atom (296 K, diffraction)."], "notes_on_the_results": {"notes": ["DFT reaches this structure both by itself and after a learned potential has taken the relaxation's first steps. No distortion of lower symmetry was looked for, except any that an order of spins or orbitals brings, so the crystal may be unstable against one.", "Its volume ends 9% smaller than in the measured structure from which it began, which is beyond the usual error.", "Through its 3 N, Li shares an edge with 1 Li. That count leaves out Na and B.", "The formation energy is relative to bcc Na, bcc Li, α-rhombohedral B, N₂ molecules and H₂ molecules.", "Learned potentials relaxed some other structures of this formula and put them higher, and DFT didn't calculate them, so one may still be lower.", "No moments survive from a start with parallel spins.", "The band gap is indirect, from the zone-boundary point k = (0.5, 0, −0.5) to the zone-boundary point k = (0, 0, 0.5). The least direct gap lies at a point near k = (0.08, −0.17, 0.3). Here k is in the reciprocal axes of the conventional cell."]}, "run_times": {"relaxation_and_ground_state": ["The learned potential PET-MAD, first guess at the structure, which DFT may not use (32 atoms): 62 s on 4 vCPUs (AMD EPYC).", "r²SCAN+rVV10 single point, 3 runs (32 atoms): from 8 s (36 k-points, spin-polarised) to 13 s (160 k-points) on 16 vCPUs (AMD EPYC), summing to 30 s.", "r²SCAN+rVV10 relaxation, 2 runs (32 atoms): 18 s (40 k-points, 12 steps) and 21 s (24 k-points, 13 steps) on 16 vCPUs (AMD EPYC).", "r²SCAN+rVV10 single point with band energies, 3 runs (32 atoms, 40 k-points): from 7 s (bands at 45 k-points) to 9 s (bands at 30 k-points) on 16 vCPUs (AMD EPYC), summing to 25 s.", "Together these used 29 vCPU-minutes."]}}